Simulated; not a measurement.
{"material": "amorphous Hf₆₈Ti₃₂ oxide", "family": "amorphous high-κ oxides", "design": {"base": "Hf", "second": "Ti", "second_percent": 32, "third": null, "third_percent": 0, "fourth": null, "fourth_percent": 0, "nitrogen": 0}, "nominal_atomic_percent": {"Hf": 22.67, "O": 66.67, "Ti": 10.67}, "method": "The learned potential PET-MAD-S 1.6 cooled 6 melts of about 102 atoms (starting temperature 4200 to 4400 K) at 92 to 98 K/ps, with its pressure corrected to DFT's, to 45% of their starting temperature, and then to 300 K in a few ps. r²SCAN+rVV10 then relaxed each glass's atoms and volume at 0 K. Springs kept the hot anions from pairing. So fast a quench leaves more disorder than a real glass has, and the composition may really crystallise or unmix. VASP then calculated the cells in r²SCAN+rVV10 at one k-point, without spin. A cell counts as relaxed if no force is over 0.15 eV/Å. A learned potential proposes how the ions follow a strain or a field, and directions in which it slides are pinned. That can leave one cell's modulus a fifth too high. The moduli are Voigt's averages, an upper bound. Neighbours are counted within 1.32 times the cation's usual distance to its three nearest anions, and their means are over the cations. The mean bond length averages each kind of bond's median. The formation energy is from the elements' crystals and molecules, whose runs had their own cutoff and k-meshes, with no correction. The electrons' responses are plain r²SCAN's. The spectrum is of independent electrons on a finer mesh, with the empty bands raised by HSE06's shift. Tauc's line is fitted where α is 30,000 to 200,000 per cm, and no gap is given where it ends well below the cells' lowest transitions. The index is at 633 nm, from ε∞ in a finite field, with that spectrum's dispersion.", "check_against_measurements": {"summary": "Against measurements on dense films and bulk glasses of oxides and oxynitrides, this method's mean error, and its root-mean-square error in a change, were: density 1% low and 5% (45 cases); Young's modulus 18% low and 21% (29 cases); index 1% high and 3% (34 cases); dielectric constant κ 3% low and 37% (76 cases); Tauc gap 13% low and 23% (31 cases, and 1 with no value). Over amorphous materials of all sorts, they were 1% high and 2% for 50 bond lengths, and 1% high and 13% for 53 coordination numbers. No formation energy or thermal conductivity was compared.", "properties": {"density": {"bar": "met", "least_change_taken_as_resolved": "12%"}, "Young's modulus": {"bar": "missed, with an error in a change of 21% (23% among films), against a bar of 11% and 64% for predicting no change", "least_change_taken_as_resolved": "26%"}, "refractive index": {"bar": "missed, with an error in a change of 4.1% among films, against a bar of 3.5% and 19% for predicting no change", "least_change_taken_as_resolved": "7%"}, "dielectric constant κ": {"bar": "missed, with an error in a change of 37% (45% among films), against a bar of 15% and 90% for predicting no change", "least_change_taken_as_resolved": "57%"}, "Tauc gap": {"bar": "missed, with an error in a change of 23%, against a bar of 9% and 39% for predicting no change", "least_change_taken_as_resolved": "26%"}, "mean bond length": {"bar": "missed, with an error in a change of 2.7% among films, against a bar of 2% and 22% for predicting no change", "least_change_taken_as_resolved": "4%"}, "mean coordination number": {"bar": "missed, with an error in a change of 13% (15% among films), against a bar of 10% and 69% for predicting no change", "least_change_taken_as_resolved": "17%"}}}, "density_g_per_cm3": {"mean": 7.771, "standard_error": 0.037, "cells": 6}, "youngs_modulus_gpa": {"mean": 140.418, "standard_error": 6.464, "cells": 6}, "refractive_index": {"mean": 2.18, "standard_error": 0.004, "cells": 4}, "static_dielectric_constant": {"mean": 21.021, "standard_error": 0.935, "cells": 4}, "tauc_gap_ev": {"mean": 4.284, "standard_error": 0.08, "cells": 4}, "mean_coordination": {"mean": 6.182, "standard_error": 0.048, "cells": 6}, "mean_bond_length_angstrom": {"mean": 2.061, "standard_error": 0.003, "cells": 6}, "formation_energy_ev_per_atom": {"mean": -3.593, "standard_error": 0.007, "cells": 6}, "reuss_lower_bound_on_youngs_modulus_gpa": 122.685, "neighbours": {"Hf": {"O": {"number": 6.558, "median_distance_angstrom": 2.112}}, "O": {"Hf": {"number": 2.229, "median_distance_angstrom": 2.112}, "Ti": {"number": 0.862, "median_distance_angstrom": 1.928}}, "Ti": {"O": {"number": 5.385, "median_distance_angstrom": 1.928}}}, "spectrum": {"note": "Near and below the gap it includes the defect states that so fast a quench leaves.", "photon_energy_ev": [3.3, 3.8, 4.3, 4.8, 5.3, 5.8, 6.3, 6.8, 7.3], "epsilon_2": [0.0, 0.0, 0.034, 0.484, 1.631, 2.711, 3.33, 3.639, 4.242]}, "notes_on_the_results": {"remarks": ["HSE06's highest filled and lowest empty levels at Γ, which may be a defect's, lie 4.40, 4.41, 3.99, 4.39 eV apart in the cells. It puts the six levels on each side of the gap 1.22 eV further apart, on average, than r²SCAN does.", "Tauc's line is fitted to the cells' mean r²SCAN spectrum of independent electrons, raised by that much, where α is 30,000 to 200,000 cm⁻¹. α first reaches 10,000 cm⁻¹ at 4.50 eV and 100,000 cm⁻¹ at 5.05 eV.", "The cells' own indices are 2.190, 2.174, 2.179, 2.175, and those cells' mean density is 7.770 g/cm³."]}, "run_times": ["melt and quench on the learned potential PET-MAD-S 1.6 (with VASP's single points, to correct its pressure), 6 runs (99 to 102 atoms): 4,919 to 9,032 s each on 4 vCPUs (AMD EPYC, Intel Xeon).", "r²SCAN+rVV10 relaxation in VASP, 6 runs (99 to 102 atoms): 521 to 6,483 s each on 16 vCPUs (AMD EPYC, Intel Xeon).", "r²SCAN response to a field in VASP, 4 runs (99 to 102 atoms): 925 to 1,988 s each on 16 vCPUs (AMD EPYC, Intel Xeon).", "r²SCAN+rVV10 force constants in VASP, 4 runs (99 to 102 atoms): 646 to 1,342 s each on 16 vCPUs (AMD EPYC, Intel Xeon).", "r²SCAN+rVV10 elastic constants in VASP, 6 runs (99 to 102 atoms): 1,114 to 1,790 s each on 16 vCPUs (AMD EPYC, Intel Xeon).", "HSE06 levels in VASP, 4 runs (99 to 102 atoms): 231 to 482 s each on 16 vCPUs (AMD EPYC, Intel Xeon).", "r²SCAN optical spectrum in VASP, 4 runs (99 to 102 atoms): 630 to 937 s each on 16 vCPUs (AMD EPYC, Intel Xeon)."]}